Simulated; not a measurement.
{"formula": "Ag8InGa2", "space_group": "C2/m", "property": "relaxed structure and formation energy", "method": {"name": "r²SCAN", "program": "dft", "known_error": "On alloys and other crystals with few anions or none in our tests, it missed measured formation enthalpies by 0.05 eV per atom and volumes by 1.5% on average. Its competing phases and elements may have used any of our builds. Put on one zero, their energies agreed within 0.13 meV per atom in nine of ten, but about one magnetic run in fifty ended in another state."}, "notes": ["A learned potential took the relaxation's first steps, and DFT finished it. No distortion of lower symmetry was looked for, except any that an order of spins or orbitals brings, so the crystal may be unstable against one.", "The hull is built from a list of measured and predicted phases of these elements, in the same method. Most of those were relaxed by a learned potential and then loosely by DFT, which in a few left the potential's cell as it was.", "In our tests the cohesive energies of 22 transition metals missed by 0.4 eV per atom on average, and a compound carries its elements' errors in proportion.", "The states at the Fermi level are averaged over about 0.1 eV.", "A label such as Ag1 counts that element's sites, in the structure's order.", "The formation energy is relative to fcc Ag, tetragonal In and α-Ga.", "Our list of phases has no other structure of this formula, so none was compared."], "structure": {"cell": {"a": 14.869, "b": 4.133, "c": 6.468, "beta": 105.25}, "sites": [["Ag", "4i", 0.0943, 0, 0.461], ["Ag", "4i", 0.183, 0, 0.9195], ["Ag", "4i", 0.3569, 0, 0.7961], ["Ag", "4i", 0.4518, 0, 0.2721], ["In", "2a", 0, 0, 0], ["Ga", "4i", 0.2761, 0, 0.3555]], "relaxed_in": "r²SCAN", "before_relaxation": {"source": "a calculated one from the Alexandria database", "space_group": "C2/m", "cell": {"a": 15.144, "b": 4.102, "c": 6.598, "beta": 104.57}, "sites": [["Ag", "4i", 0.0947, 0, 0.4584], ["Ag", "4i", 0.1828, 0, 0.9147], ["Ag", "4i", 0.3572, 0, 0.7999], ["Ag", "4i", 0.4524, 0, 0.2755], ["In", "2a", 0, 0, 0], ["Ga", "4i", 0.2753, 0, 0.3558]]}}, "values": {"formation_energy_eV_per_atom": -0.007, "energy_above_hull_meV_per_atom": 21, "cohesive_energy_eV_per_atom": 2.83, "band_gap_eV": 0.0, "states_at_fermi_level_per_eV_per_atom": 0.27, "unenhanced_sommerfeld_coefficient_mJ_per_K2_per_mol_of_atoms": 0.64, "density_g_per_cm3": 9.68, "volume_Å3_per_atom": 17.43, "magnetic_order": "none", "dimensions_of_bonding": 3, "is_polar": false, "nearest_neighbours_Å": {"Ag–Ga": 2.79, "Ag–In": 2.9}, "neighbours": {"Ag1": "3 Ga (2 at 2.86 and 1 at 2.96 Å), 8 Ag at 2.86 to 2.98 Å and 1 In at 2.94 Å [cuboctahedron]", "Ag2": "3 Ga (1 at 2.80 and 2 at 2.89 Å), 8 Ag at 2.87 to 2.93 Å and 1 In at 2.90 Å [cuboctahedron]", "Ag3": "3 Ga (1 at 2.79 and 2 at 2.85 Å), 7 Ag at 2.86 to 3.03 Å and 2 In at 3.01 Å [cuboctahedron]", "Ag4": "1 Ga at 2.80 Å, 9 Ag at 2.89 to 3.03 Å and 2 In at 2.92 Å [cuboctahedron]", "In": "12 Ag at 2.90 to 3.01 Å [cuboctahedron]", "Ga": "10 Ag at 2.79 to 2.96 Å and 2 Ga at 3.02 Å [cuboctahedron]"}, "lowest_mixture_of_other_formulas": [{"formula": "Ag3Ga", "space_group": "R3", "share_of_atoms": 0.606, "formation_energy_eV_per_atom": -0.014, "structure_is_by_analogy": true}, {"formula": "Ag3In", "space_group": "Pmmn", "share_of_atoms": 0.364, "formation_energy_eV_per_atom": -0.054, "structure_is_by_analogy": true}, {"formula": "Ga", "share_of_atoms": 0.03}], "energy_above_that_mixture_meV_per_atom": 21}, "notes_on_the_results": {"notes": ["The relaxed crystal is itself among the listed phases, one from Alexandria.", "No lower state came from starting with parallel spins."]}, "run_times": {"relaxation_and_ground_state": ["The learned potential PET-MAD, first guess at the structure, which DFT may not use (11 atoms): 15 s on 4 vCPUs (AMD EPYC).", "r²SCAN single point, 2 runs (11 atoms): 14 s (60 k-points, spin-polarised) and 14 s (200 k-points, light settings) on 4 vCPUs (AMD EPYC).", "r²SCAN single point, 3 runs (11 atoms): from 10 s (200 k-points, spin-polarised, light settings) to 12 s (450 k-points) on 16 vCPUs (AMD EPYC), summing to 32 s.", "r²SCAN relaxation, 2 runs (11 atoms): 25 s (200 k-points, 11 steps) and 32 s (450 k-points, 9 steps) on 16 vCPUs (AMD EPYC).", "r²SCAN single point with band energies (11 atoms, 240 k-points, bands at 366 k-points): 24 s on 16 vCPUs (AMD EPYC).", "Together these used 33 vCPU-minutes."]}}